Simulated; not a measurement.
{"formula": "Na3Pr2TbTe6", "space_group": "C2/m", "property": "electric field gradients and quadrupole couplings", "method": {"name": "r²SCAN+rVV10", "program": "our DFT code", "known_error": "In our tests on 74 crystals, 83 quadrupole couplings of various elements lay typically 10% from the measured ones, and within 25% four times in five, though small ones can be far off."}, "notes": ["The gradients are for atoms at rest. Vzz is the tensor's principal value of largest size. A coupling is the size of eQVzz/h, for the isotope's tabulated quadrupole moment Q (Stone, IAEA, INDC(NDS)-0833, 2021). A site's number counts its element's sites in the structure's order.", "Spin–orbit coupling is left out, which can move the gradients at and beside Te. In our tests it moved some heavy elements' by next to nothing, and Bi's in Bi₂Se₃ by over half.", "Any hyperfine field from the 4f moments of Pr and Tb is left out.", "The remaining notes are on the crystal's structure and ground state.", "Pr and Tb are calculated as trivalent, with their 4f electrons held in the core, so those moments and levels are left out. Their PAW files are pslibrary's, regenerated with an added f projector that was set by agreement with VASP.", "The gap in r²SCAN+rVV10 is typically 20 to 30% too narrow, by our tests.", "With spin–orbit coupling a gap in r²SCAN+rVV10 is usually too narrow, so it needn't be nearer the real one than the gap without.", "The ground state's values with spin–orbit coupling are our DFT code's without it, plus the changes that VASP finds in r²SCAN, since our DFT code can't add it with our PAW files that hold 4f electrons in the core."], "caution": "The crystal's structure or ground state is in some doubt; see the notes after the results.", "values": {"sites": {"Na1": {"Vzz_1e21_V_per_m2": 0.188, "asymmetry": 0.25, "Vzz_axis": "towards a neighbouring Te", "isotope": "23Na", "quadrupole_coupling_size_MHz": 0.472, "highest_NQR_line_MHz": 0.238}, "Na2": {"Vzz_1e21_V_per_m2": -0.095, "asymmetry": 0.09, "Vzz_axis": "towards a neighbouring Te", "isotope": "23Na", "quadrupole_coupling_size_MHz": 0.238, "highest_NQR_line_MHz": 0.119}, "Pr": {"Vzz_1e21_V_per_m2": null}, "Tb": {"Vzz_1e21_V_per_m2": null}, "Te1": {"Vzz_1e21_V_per_m2": 1.47, "asymmetry": 0.2}, "Te2": {"Vzz_1e21_V_per_m2": 1.39, "asymmetry": 0.11}}}, "structure": {"cell": {"a": 7.795, "b": 13.502, "c": 7.877, "beta": 109.27}, "sites": [["Na", "2a", 0, 0, 0], ["Na", "4g", 0, 0.3308, 0], ["Pr", "4h", 0, 0.1663, 0.5], ["Tb", "2d", 0, 0.5, 0.5], ["Te", "4i", 0.256, 0, 0.742], ["Te", "8j", 0.2431, 0.3374, 0.742]], "relaxed_in": "r²SCAN+rVV10", "starting_structure": "a calculated one from the Alexandria database"}, "ground_state": {"method": "r²SCAN+rVV10", "program": "our DFT code", "energy_above_hull_meV_per_atom": 2, "magnetic_order_without_4f_moments": "none"}, "notes_on_the_results": {"notes": ["In 10²¹ V/m², Vzz comes out as +0.37 (asymmetry 0.24) at Pr and −1.15 (asymmetry 0.21) at Tb. That isn't given as a value, since the 4f electrons are frozen as a round shell, which leaves out their own gradient.", "The remaining notes are on the crystal's structure and ground state.", "The ground state's band edges weren't searched for again with spin–orbit coupling, so its gap with that may be too wide."]}, "run_times": {"this_property": ["Our DFT code, r²SCAN+rVV10 single point with electric field gradients (12 atoms, 108 k-points): 16 s on 16 vCPUs (Intel Xeon)."]}}